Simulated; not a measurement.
{"series": "Ions by the loss of I from SnFₙI, in the gas", "what_changes": "the number of F ligands, n", "about": "These values are gathered from the members' own records, and the series may have further members that aren't given here. A pair of members is compared in the methods that have both. The methods disagree on it if two put it in opposite orders, each by more than any stated margin, and it's otherwise too close to tell if one is within that margin. Signs are counted likewise. A percentage is null where the mean size is within the margin. Agreement between methods doesn't show that they're right.", "quantities": [{"quantity": "the threshold at 0 K of dissociative attachment, with the electron on what is lost, in eV", "methods_and_checks": ["A threshold is the least energy that an electron has to bring for the parts at rest, with no barrier or resonance calculated, and a negative one means that the step gives out energy. Single points in PySCF, in a triple-zeta basis with diffuse functions (quadruple zeta for CCSD(T)), on ωB97X-D3(BJ) structures, with a shared spin–orbit shift and, unless the value is vertical, zero-point energy. A member may never have been made. Each ion has the lowest form that any start reached. Other isomers weren't searched for, and may lie lower. Thresholds of attachment aren't checked against measurements."], "members": [{"member": "e⁻ + SnI → Sn + I⁻", "note": "One determinant may give only part of the spin–orbit lowering of the free Sn, so thresholds that produce it may be too high.", "ωB97M-V": -0.26, "PBE0-D3(BJ)": -0.13, "r²SCAN-D4": -0.15, "B2GP-PLYP-D3(BJ)": -0.09, "CCSD(T)": -0.27}, {"member": "e⁻ + SnFI → SnF + I⁻", "ωB97M-V": -0.24, "PBE0-D3(BJ)": -0.13, "r²SCAN-D4": -0.14, "B2GP-PLYP-D3(BJ)": -0.06, "CCSD(T)": -0.2}, {"member": "e⁻ + SnF2I → SnF2 + I⁻", "ωB97M-V": -2.48, "PBE0-D3(BJ)": -2.3, "r²SCAN-D4": -2.26, "B2GP-PLYP-D3(BJ)": -2.39, "CCSD(T)": -2.5}, {"member": "e⁻ + SnF3I → SnF3 + I⁻", "ωB97M-V": -0.54, "PBE0-D3(BJ)": -0.5, "r²SCAN-D4": -0.59, "B2GP-PLYP-D3(BJ)": -0.4, "CCSD(T)": -0.41}], "agreement": {"margin": 0.05, "all methods": {"on_each_member's_sign": {"agree": 4, "disagree": 0}, "on_each_pair's_order": {"agree": 5, "disagree": 0, "too_close_to_tell": 1}}, "PBE0-D3(BJ) against ωB97M-V": {"on_each_member's_sign": {"agree": 4, "disagree": 0}, "on_each_pair's_order": {"agree": 5, "disagree": 0, "too_close_to_tell": 1}, "mean_difference": 0.115, "mean_absolute_difference_as_percent_of_the_mean_size": 13.1, "mean_absolute_difference_in_changes_between_members_as_percent_of_their_mean_size": 6.3}, "r²SCAN-D4 against ωB97M-V": {"on_each_member's_sign": {"agree": 4, "disagree": 0}, "on_each_pair's_order": {"agree": 5, "disagree": 0, "too_close_to_tell": 1}, "mean_difference": 0.095, "mean_absolute_difference_as_percent_of_the_mean_size": 13.6, "mean_absolute_difference_in_changes_between_members_as_percent_of_their_mean_size": 11.7}, "B2GP-PLYP-D3(BJ) against ωB97M-V": {"on_each_member's_sign": {"agree": 4, "disagree": 0}, "on_each_pair's_order": {"agree": 5, "disagree": 0, "too_close_to_tell": 1}, "mean_difference": 0.145, "mean_absolute_difference_as_percent_of_the_mean_size": 16.5, "mean_absolute_difference_in_changes_between_members_as_percent_of_their_mean_size": 4.3}, "CCSD(T) against ωB97M-V": {"on_each_member's_sign": {"agree": 4, "disagree": 0}, "on_each_pair's_order": {"agree": 5, "disagree": 0, "too_close_to_tell": 1}, "mean_difference": 0.035, "mean_absolute_difference_as_percent_of_the_mean_size": 5.7, "mean_absolute_difference_in_changes_between_members_as_percent_of_their_mean_size": 7.1}}}, {"quantity": "the threshold at 0 K of dissociative ionisation, in eV", "methods_and_checks": ["A threshold is the least energy that an electron has to bring for the parts at rest, with no barrier or resonance calculated, and a negative one means that the step gives out energy. Single points in PySCF, in a triple-zeta basis with diffuse functions (quadruple zeta for CCSD(T)), on ωB97X-D3(BJ) structures, with a shared spin–orbit shift and, unless the value is vertical, zero-point energy. A member may never have been made. Each ion has the lowest form that any start reached. Other isomers weren't searched for, and may lie lower. The check that follows covers only the members that are marked as within it. On 16 measured thresholds of dissociative ionisation (of halomethanes, three hydrides and three carbonyls), ωB97M-V is off by a mean of 0.25 eV (2.1%), which passes the limit of 3% that was set beforehand, as do its trends."], "members": [{"member": "e⁻ + SnI → Sn⁺ + I + 2 e⁻", "ωB97M-V": 9.7, "PBE0-D3(BJ)": 9.99, "r²SCAN-D4": 10.11, "B2GP-PLYP-D3(BJ)": 9.89, "CCSD(T)": 9.8}, {"member": "e⁻ + SnFI → SnF⁺ + I + 2 e⁻", "ωB97M-V": 9.91, "PBE0-D3(BJ)": 10.13, "r²SCAN-D4": 10.2, "B2GP-PLYP-D3(BJ)": 10.07, "CCSD(T)": 9.98}, {"member": "e⁻ + SnF2I → SnF2⁺ + I + 2 e⁻", "ωB97M-V": 11.5, "PBE0-D3(BJ)": 11.62, "r²SCAN-D4": 11.63, "B2GP-PLYP-D3(BJ)": 11.65, "CCSD(T)": 11.6}, {"member": "e⁻ + SnF3I → SnF3⁺ + I + 2 e⁻", "ωB97M-V": 12.53, "PBE0-D3(BJ)": 12.63, "r²SCAN-D4": 12.62, "B2GP-PLYP-D3(BJ)": 12.68, "CCSD(T)": 12.62}], "agreement": {"margin": 0.05, "all methods": {"on_each_member's_sign": {"agree": 4, "disagree": 0}, "on_each_pair's_order": {"agree": 6, "disagree": 0}}, "PBE0-D3(BJ) against ωB97M-V": {"on_each_member's_sign": {"agree": 4, "disagree": 0}, "on_each_pair's_order": {"agree": 6, "disagree": 0}, "mean_difference": 0.183, "mean_absolute_difference_as_percent_of_the_mean_size": 1.7, "mean_absolute_difference_in_changes_between_members_as_percent_of_their_mean_size": 6.6}, "r²SCAN-D4 against ωB97M-V": {"on_each_member's_sign": {"agree": 4, "disagree": 0}, "on_each_pair's_order": {"agree": 6, "disagree": 0}, "mean_difference": 0.23, "mean_absolute_difference_as_percent_of_the_mean_size": 2.1, "mean_absolute_difference_in_changes_between_members_as_percent_of_their_mean_size": 11.1}, "B2GP-PLYP-D3(BJ) against ωB97M-V": {"on_each_member's_sign": {"agree": 4, "disagree": 0}, "on_each_pair's_order": {"agree": 6, "disagree": 0}, "mean_difference": 0.163, "mean_absolute_difference_as_percent_of_the_mean_size": 1.5, "mean_absolute_difference_in_changes_between_members_as_percent_of_their_mean_size": 1.3}, "CCSD(T) against ωB97M-V": {"on_each_member's_sign": {"agree": 4, "disagree": 0}, "on_each_pair's_order": {"agree": 6, "disagree": 0}, "mean_difference": 0.09, "mean_absolute_difference_as_percent_of_the_mean_size": 0.8, "mean_absolute_difference_in_changes_between_members_as_percent_of_their_mean_size": 1.0}}}, {"quantity": "the threshold at 0 K of dissociative attachment, with the electron on what remains, in eV", "methods_and_checks": ["A threshold is the least energy that an electron has to bring for the parts at rest, with no barrier or resonance calculated, and a negative one means that the step gives out energy. Single points in PySCF, in a triple-zeta basis with diffuse functions (quadruple zeta for CCSD(T)), on ωB97X-D3(BJ) structures, with a shared spin–orbit shift and, unless the value is vertical, zero-point energy. A member may never have been made. Each ion has the lowest form that any start reached. Other isomers weren't searched for, and may lie lower. Thresholds of attachment aren't checked against measurements."], "members": [{"member": "e⁻ + SnI → Sn⁻ + I", "ωB97M-V": 1.55, "PBE0-D3(BJ)": 1.58, "r²SCAN-D4": 1.5, "B2GP-PLYP-D3(BJ)": 1.71, "CCSD(T)": 1.43}, {"member": "e⁻ + SnFI → SnF⁻ + I", "ωB97M-V": 1.63, "PBE0-D3(BJ)": 1.69, "r²SCAN-D4": 1.64, "B2GP-PLYP-D3(BJ)": 1.8, "CCSD(T)": 1.63}, {"member": "e⁻ + SnF2I → SnF2⁻ + I", "ωB97M-V": -0.62, "PBE0-D3(BJ)": -0.45, "r²SCAN-D4": -0.41, "B2GP-PLYP-D3(BJ)": -0.52, "CCSD(T)": -0.61}, {"member": "e⁻ + SnF3I → SnF3⁻ + I", "ωB97M-V": -1.75, "PBE0-D3(BJ)": -1.56, "r²SCAN-D4": -1.56, "B2GP-PLYP-D3(BJ)": -1.67, "CCSD(T)": -1.66}], "agreement": {"margin": 0.05, "all methods": {"on_each_member's_sign": {"agree": 4, "disagree": 0}, "on_each_pair's_order": {"agree": 6, "disagree": 0}}, "PBE0-D3(BJ) against ωB97M-V": {"on_each_member's_sign": {"agree": 4, "disagree": 0}, "on_each_pair's_order": {"agree": 6, "disagree": 0}, "mean_difference": 0.113, "mean_absolute_difference_as_percent_of_the_mean_size": 8.1, "mean_absolute_difference_in_changes_between_members_as_percent_of_their_mean_size": 4.8}, "r²SCAN-D4 against ωB97M-V": {"on_each_member's_sign": {"agree": 4, "disagree": 0}, "on_each_pair's_order": {"agree": 6, "disagree": 0}, "mean_difference": 0.09, "mean_absolute_difference_as_percent_of_the_mean_size": 8.3, "mean_absolute_difference_in_changes_between_members_as_percent_of_their_mean_size": 7.8}, "B2GP-PLYP-D3(BJ) against ωB97M-V": {"on_each_member's_sign": {"agree": 4, "disagree": 0}, "on_each_pair's_order": {"agree": 6, "disagree": 0}, "mean_difference": 0.128, "mean_absolute_difference_as_percent_of_the_mean_size": 9.2, "mean_absolute_difference_in_changes_between_members_as_percent_of_their_mean_size": 2.7}, "CCSD(T) against ωB97M-V": {"on_each_member's_sign": {"agree": 4, "disagree": 0}, "on_each_pair's_order": {"agree": 6, "disagree": 0}, "mean_difference": -0.005, "mean_absolute_difference_as_percent_of_the_mean_size": 4.0, "mean_absolute_difference_in_changes_between_members_as_percent_of_their_mean_size": 5.2}}}]}